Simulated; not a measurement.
{"step": "AlBrCl* → AlBr* + Cl*", "face": "Al₃Sc(111)", "about": "Part of a network of reactions for the thermal atomic layer deposition of Al3Sc on itself. The slab was cut from the crystal at rev-vdW-DF2's lattice (a = 4.094 Å), and is 7.3 Å thick, with its lowest 50% of atoms held and Al and Sc outermost. In rev-vdW-DF2 it had the lowest surface energy of 9 endings of 5 low-index faces that aren't polar, each in its smallest cell, at chemical potentials midway between those of the film's equilibria with its two neighbouring solids. In rev-vdW-DF2's tests of this slab with Cl, CO and an adatom, a finer k-mesh than the energies' moved an energy of adsorption by up to 0.03 eV (2.3%), a wider cell (where the site was the same) by 0.04 eV (2.8%), and more held layers by 0.11 eV (7.6%), where the percentages are of those energies' mean size.", "method": "Plane-wave PAW DFT in our DFT code. rev-vdW-DF2 made the structures and vibrations, from starts that learned potentials proposed, and r²SCAN+rVV10, optB88-vdW and RPBE are single points on those structures. optB88-vdW is close kin to rev-vdW-DF2, so their agreement shows little, and RPBE has no dispersion, so it binds large fragments too weakly. A star marks what is adsorbed. Each fragment is alone in its cell on a clean face, where a film that grows is crowded and rough. Energies are electronic, with no zero-point energy unless they say so. The slab is Al48Sc16, with its lowest 32 atoms held, in a cell of 1.16 nm² by 25 Å, with a dipole correction. Its k-mesh is 2×2 shifted for structures and 3×3 shifted for energies, which are extrapolated from a Gaussian smearing of 0.2 eV. Each energy had a search for lower electronic states. rev-vdW-DF2's also tested for a magnet, and the other methods have spin only where it found one. Wavenumbers are with the slab held still, so by the reduced mass the stretch of a bond to one of its atoms is too low, by up to about half where that atom is much the lighter. Reactants and products are each at their lowest found, and apart, from runs that aren't among those timed here. Atoms count as bonded within 1.22 times the sum of their covalent radii plus 0.1 Å, and hollows of different stacking aren't told apart.", "search": "The learned potential PET-MAD began 18 scans and 40 guesses with the bonds half made, and refined the lowest, which it also tried at 24 other places. Another learned potential climbed from 32 copies of the lowest tops. DFT tried 4 of the lowest paths, and a lower one may exist. Moves between sites and conformers are taken to be faster than the step. One calculator jumped between all these structures, which is the likely cause of any warning on its trajectory's energy.", "known_errors": ["Against 15 barriers of small molecules on Ru, Rh, Ir and NiAl, derived from measurements (three are those of functionals that match molecular beams, one of them RPBE), the mean absolute error was 0.41 eV (46% of the mean size) in rev-vdW-DF2, 0.50 (55%) in r²SCAN+rVV10, 0.35 (39%) in optB88-vdW and 0.16 (18%) in RPBE. On average rev-vdW-DF2 put the 7 from the gas 0.56 eV (77%) too low, the 5 splittings on the surface 0.29 eV (31%) too low and the 3 recombinations 0.28 eV (22%) too high. In rev-vdW-DF2, 29 differences between them of over 0.2 eV (0.87 on average) were 58% off, and 86% had the right sign. So rev-vdW-DF2 missed our pass mark (0.2 eV and 25%, with differences under 50% off and 85% right in sign). RPBE met it. Trends between faces are barely tested. No measured case had a halogen, a precursor or a large ligand, or was on Mo or a silicide.", "In all 26 whole reactions that were checked against tabulated enthalpies (of metal halides, carbonyls and RuO₄), all four methods put the way from the gaseous precursor to the film too far uphill, by a mean 1.6 to 1.9 eV a molecule (47% to 57% of the mean size). Their spread doesn't show this error, and how it's shared among the steps is unknown.", "A random 162 steps were searched again on PET-MAD alone, about three times as hard and from another seed. In rev-vdW-DF2 its top was over 0.1 eV lower (about 14% of a typical barrier) in 24, and that much higher in 11. Only 10 of the lower ones were converged saddles that lead to the products, and those were at most 0.5 eV lower.", "As a test of the program alone, VASP made r²SCAN+rVV10 single points on the same structures for 1099 steps of smaller fragments without spin. Its barriers differed from our DFT code's by a mean 0.004 eV (0.6% of their mean size), and by at most 0.03."], "outcome": "The top is a saddle that was converged on DFT's forces, with a negative curvature along its mode. DFT relaxations from its two sides gave the structures before and after it. Those could stop at 0.05 eV/Å, so either may be a shelf and no true minimum.", "top_above_the_reactants_eV": {"rev-vdW-DF2": 0.2, "r²SCAN+rVV10": 0.21, "optB88-vdW": 0.2, "RPBE": 0.16, "range": "0.05 eV, 26% of their mean size (0.01 eV without RPBE)"}, "reaction_energy_eV": {"rev-vdW-DF2": -0.07, "r²SCAN+rVV10": -0.14, "optB88-vdW": -0.05, "RPBE": -0.09, "range": "0.09 eV, of values near zero (0.09 eV without RPBE)", "signs": "agree"}, "rates": {"about": "By transition-state theory, at kT/h over the highest in free energy of the top and the two sides, with no tunnelling, diffusion or count of equivalent paths. Where two fragments meet, a constant is per site, and is to be multiplied by both coverages. The adsorbate's atoms vibrate harmonically on a rigid slab, with imaginary modes and those under 50 cm⁻¹ raised to that, which understates the entropy of what is loosely bound.", "°C": [200, 300, 400], "forward": {"rev-vdW-DF2_zero_point_change_to_the_top_eV": -0.01, "rev-vdW-DF2_prefactor_over_the_top_at_300_°C_per_s": "3.2e+12", "log10_rate_constant_per_s": {"rev-vdW-DF2": [10.4, 10.8, 11.1], "r²SCAN+rVV10": [10.3, 10.7, 11.0], "optB88-vdW": [10.5, 10.8, 11.1], "RPBE": [10.9, 11.2, 11.4], "range": [0.6, 0.5, 0.4], "range_without_RPBE": [0.2, 0.1, 0.1]}}, "backward": {"rev-vdW-DF2_zero_point_change_to_the_top_eV": -0.01, "rev-vdW-DF2_prefactor_over_the_top_at_300_°C_per_s": "4.7e+12", "log10_rate_constant_per_s": {"rev-vdW-DF2": [9.8, 10.3, 10.7], "r²SCAN+rVV10": [9.0, 9.6, 10.1], "optB88-vdW": [10.1, 10.5, 10.9], "RPBE": [10.0, 10.5, 10.8], "range": [1.1, 0.9, 0.8], "range_without_RPBE": [1.1, 0.9, 0.8]}}}, "in_rev-vdW-DF2": {"apart": {"AlBrCl*": "Al to 2 Al and 1 Sc; Br to 1 Sc", "AlBr*": "Al to 3 Al", "Cl*": "Cl to 1 Al and 1 Sc"}, "along_the_path": {"before": {"eV_against_the_top_on_the_structures_mesh": -0.24, "parting_Al1–Cl3_Å": 2.25, "bonded": "Al to 2 Al and 1 Sc; Cl to 1 Sc"}, "top": {"eV_against_the_top_on_the_structures_mesh": 0.0, "parting_Al1–Cl3_Å": 3.09, "bonded": "Al to 3 Al and 1 Sc; Cl to 1 Sc"}, "after": {"eV_against_the_top_on_the_structures_mesh": -0.25, "parting_Al1–Cl3_Å": 4.47, "bonded": "Al to 3 Al; Cl to 2 Al and 1 Sc"}}, "at_the_top": {"bonds_to_the_slab_Å": {"Al1–Al(s)": [2.59, 2.6, 2.78], "Al1–Sc(s)": [3.4], "Cl3–Sc(s)": [2.37]}, "own_bonds_Å": {"Al1–Br2": 2.27}, "bader_charge_e": -0.76, "bader_charges_e": {"Al1": 0.67, "Br2": -0.75, "Cl3": -0.68}, "work_function_eV": {"clean": 4.43, "with_it": 5.17}, "d_band_centre_of_the_bonded_atoms_when_clean_eV": 1.95, "largest_move_of_a_slab_atom_Å": 0.37, "wavenumbers_cm-1": "69i 23 36 39 81 113 170 266 441", "structure_Å": "Al1 0.00 0.00 1.81; Br2 0.47 0.29 4.02; Cl3 -2.62 -1.46 2.54; Sc(s) -2.58 -1.48 0.17; Al(s) 0.31 -1.63 -0.17; Al(s) -1.26 1.11 -0.17; Al(s) 1.77 1.04 -0.06"}}, "run_times": ["a search for a fragment's poses with the learned potential PET-MAD (67 atoms): 282 s on 16 vCPUs (AMD EPYC).", "a search for a step's saddles with the learned potential PET-MAD (67 atoms): 496 s on 16 vCPUs (AMD EPYC).", "rev-vdW-DF2 search for a saddle and its ends in our DFT code, with the learned potential PET-MAD choosing the steps, 2 runs (67 atoms): 162 to 360 s each on 16 vCPUs (AMD EPYC).", "rev-vdW-DF2 relaxation of a slab in our DFT code (64 atoms): 17 s on 16 vCPUs (AMD EPYC).", "rev-vdW-DF2 single point on a slab in our DFT code, with a search for lower electronic states, 3 runs (64 to 67 atoms): 14 to 118 s each on 16 vCPUs (AMD EPYC).", "r²SCAN+rVV10 single point on a slab in our DFT code, with a search for lower electronic states, 2 runs (64 to 67 atoms): 59 to 99 s each on 16 vCPUs (AMD EPYC, Intel Xeon).", "optB88-vdW single point on a slab in our DFT code, with a search for lower electronic states, 2 runs (64 to 67 atoms): 23 to 33 s each on 16 vCPUs (AMD EPYC).", "RPBE single point on a slab in our DFT code, with a search for lower electronic states, 2 runs (64 to 67 atoms): 12 to 21 s each on 16 vCPUs (AMD EPYC).", "searches for saddles and their ends with a learned potential, and not DFT (67 atoms): 12 s on one shared H100.", "rev-vdW-DF2 force constants of an adsorbate by finite differences in our DFT code (67 atoms): 121 s on 16 vCPUs (AMD EPYC)."]}